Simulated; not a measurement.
{"formula": "Co3Ni2Pd2", "space_group": "C2/m", "property": "relaxed structure and formation energy", "method": {"name": "r²SCAN", "program": "dft", "known_error": "On magnetic metals in our tests, it missed measured formation enthalpies by 0.08 eV per atom and volumes by 2% on average. Its competing phases and elements may have used any of our builds. Put on one zero, their energies agreed within 0.13 meV per atom in nine of ten, but about one magnetic run in fifty ended in another state."}, "notes": ["A learned potential took the relaxation's first steps, and DFT finished it. No distortion of lower symmetry was looked for, except any that an order of spins or orbitals brings, so the crystal may be unstable against one.", "The hull is built from a list of measured and predicted phases of these elements, in the same method. Most of those were relaxed by a learned potential and then loosely by DFT, which in a few left the potential's cell as it was.", "In our tests the cohesive energies of 22 transition metals missed by 0.4 eV per atom on average, and a compound carries its elements' errors in proportion.", "The states at the Fermi level are averaged over about 0.1 eV.", "A label such as Co1 counts that element's sites, in the structure's order.", "The formation energy is relative to ferromagnetic fcc Co (lower in r²SCAN than its usual form), ferromagnetic fcc Ni and fcc Pd (ferromagnetic in r²SCAN, unlike the real metal; the moments lower that metal by about 10 meV per Pd atom).", "Our list of phases has no other structure of this formula, so none was compared.", "r²SCAN puts the magnetic metals Cr, Fe and Co too low in energy beside many of their compounds, so one that has been made can seem unstable, most of all where that element is among its competing phases. In our tests, the formation energies of CoSb, Co₂P, Zr₂Co, HfCo₂, FeGe, FeSi and Cr₃Si lay about 0.1 to 0.2 eV per atom above measured ones, but those of Pt's alloys with Cr or Fe (CrPt₃, FePt, FePt₃ and Fe₃Pt) lay about as far below.", "r²SCAN can give a metal moments that are too large, or that the real one lacks, and can choose the wrong order."], "caution": "Some of these results are doubtful; see the notes after them.", "structure": {"cell": {"a": 9.189, "b": 2.86, "c": 6.542, "beta": 97.08}, "sites": [["Co", "2a", 0, 0, 0], ["Co", "4i", 0.2913, 0, 0.8757], ["Ni", "4i", 0.4098, 0, 0.2568], ["Pd", "4i", 0.1297, 0, 0.4156]], "relaxed_in": "r²SCAN", "before_relaxation": {"source": "a calculated one from the Alexandria database", "space_group": "C2/m", "cell": {"a": 10.907, "b": 2.623, "c": 6.393, "beta": 109.08}, "sites": [["Co", "2a", 0, 0, 0], ["Co", "4i", 0.2882, 0, 0.8706], ["Ni", "4i", 0.4167, 0, 0.2567], ["Pd", "4i", 0.1327, 0, 0.4257]]}}, "values": {"formation_energy_eV_per_atom": 0.041, "energy_above_hull_meV_per_atom": 66, "cohesive_energy_eV_per_atom": 4.49, "band_gap_eV": 0.0, "states_at_fermi_level_per_eV_per_atom": 0.81, "unenhanced_sommerfeld_coefficient_mJ_per_K2_per_mol_of_atoms": 1.91, "density_g_per_cm3": 9.87, "volume_Å3_per_atom": 12.19, "magnetic_order": "ferromagnetic", "kind_of_order_is_decided_in_this_method": true, "net_moment_μB_per_formula_unit": 8.01, "dimensions_of_bonding": 3, "is_polar": false, "nearest_neighbours_Å": {"Co–Co": 2.36, "Co–Ni": 2.41, "Co–Pd": 2.56}, "neighbours": {"Co1": "4 Ni at 2.43 Å, 8 Co (4 at 2.45, 2 at 2.86 and 2 at 2.89 Å) and 2 Pd at 2.83 Å", "Co2": "4 Co (2 at 2.36 and 2 at 2.45 Å), 3 Ni (2 at 2.41 and 1 at 2.59 Å) and 2 Pd at 2.56 Å", "Ni": "5 Co (2 at 2.41, 2 at 2.43 and 1 at 2.59 Å), 5 Pd (2 at 2.59, 2 at 2.64 and 1 at 2.89 Å) and 2 Ni at 2.86 Å", "Pd": "3 Co (2 at 2.56 and 1 at 2.83 Å), 5 Ni (2 at 2.59, 2 at 2.64 and 1 at 2.89 Å) and 5 Pd (3 at 2.75 and 2 at 2.86 Å)"}, "lowest_mixture_of_other_formulas": [{"formula": "Co2NiPd6", "space_group": "Fmmm", "share_of_atoms": 0.429, "formation_energy_eV_per_atom": -0.027, "structure_is_by_analogy": true}, {"formula": "CoNi", "space_group": "Pmma", "share_of_atoms": 0.381, "formation_energy_eV_per_atom": -0.024, "structure_is_from": "our own calculations"}, {"formula": "Co3Ni", "space_group": "P6_3/mmc", "share_of_atoms": 0.191, "formation_energy_eV_per_atom": -0.021, "structure_is_from": "the Materials Project"}], "energy_above_that_mixture_meV_per_atom": 66}, "notes_on_the_results": {"notes": ["The crystal's relaxation moved far from the starting structure."]}, "run_times": {"relaxation_and_ground_state": ["The learned potential PET-OMat, first guess at the structure, which DFT may not use (7 atoms): 9 s on 4 vCPUs (AMD EPYC).", "r²SCAN single point, 12 runs (7 atoms): from 12 s (108 k-points, spin-polarised) to 51 s (432 k-points, spin-polarised, light settings) on 4 vCPUs (AMD EPYC), summing to 5.4 min.", "r²SCAN single point, 23 runs (spin-polarised): from 9 s (14 atoms, 216 k-points, light settings) to 55 s (14 atoms, 540 k-points) on 16 vCPUs (AMD EPYC), summing to 10 min.", "r²SCAN relaxation, 8 runs (spin-polarised): from 15 s (7 atoms, 480 k-points, 6 steps) to 88 s (14 atoms, 225 k-points, 12 steps) on 16 vCPUs (AMD EPYC), summing to 5.5 min.", "r²SCAN single point (14 atoms, 216 k-points, spin-polarised, light settings): 34 s on 16 vCPUs (AMD EPYC).", "r²SCAN single point, 2 runs (7 atoms, 432 k-points, spin-polarised, light settings): 84 s to 1.9 min each on 4 vCPUs (AMD EPYC).", "r²SCAN single point with band energies, 2 runs (7 atoms, 1,152 k-points, bands at 338 k-points, spin-polarised): 25 to 26 s each on 16 vCPUs (AMD EPYC).", "Together these used 5.1 vCPU-hours."]}}